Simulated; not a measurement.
{"formula": "Cr5Ir6Si", "space_group": "Immm", "property": "electric field gradients and quadrupole couplings", "method": {"name": "r²SCAN", "program": "dft", "known_error": "These runs use the DFT code's usual PAW data, as the ground state did."}, "notes": ["The gradients are for atoms at rest. Vzz is the tensor's principal value of largest size. A coupling is the size of eQVzz/h, for the isotope's tabulated quadrupole moment Q (Stone, IAEA, INDC(NDS)-0833, 2021). A site's number counts its element's sites in the structure's order.", "Spin–orbit coupling is left out, which can move the gradients at and beside Ir. In our tests it moved some heavy elements' by next to nothing, and Bi's in Bi₂Se₃ by over half.", "The gradients are those of the magnetic state, whose order, uneven filling of the orbitals or slight distortion can give a site a gradient or an asymmetry that the structure's symmetry forbids. Where it makes a site's atoms differ, the largest is given. An NQR line leaves out the hyperfine field of that order, which would split it.", "The remaining notes are on the crystal's structure and ground state.", "r²SCAN can give a metal moments that are too large, or that the real one lacks, and can choose the wrong order.", "r²SCAN's large moments on Cr made several metals' volumes over 5% too large in our tests."], "caution": "Some of these results are doubtful; see the notes after them.", "structure": {"cell": {"a": 3.985, "b": 6.893, "c": 11.794}, "sites": [["Cr", "2a", 0, 0, 0], ["Cr", "4i", 0, 0, 0.3119], ["Cr", "4j", 0.5, 0, 0.1503], ["Ir", "4h", 0, 0.2136, 0.5], ["Ir", "8l", 0, 0.2714, 0.1662], ["Si", "2d", 0.5, 0, 0.5]], "relaxed_in": "r²SCAN", "starting_structure": "a calculated one from the Alexandria database"}, "values": {"sites": {"Cr1": {"Vzz_1e21_V_per_m2": -1.12, "asymmetry": 0.74, "isotope": "53Cr", "quadrupole_coupling_size_MHz": 4.06, "highest_NQR_line_MHz": 2.21}, "Cr2": {"Vzz_1e21_V_per_m2": 1.41, "asymmetry": 0.1, "isotope": "53Cr", "quadrupole_coupling_size_MHz": 5.11, "highest_NQR_line_MHz": 2.56}, "Cr3": {"Vzz_1e21_V_per_m2": -1.02, "asymmetry": 0.56, "isotope": "53Cr", "quadrupole_coupling_size_MHz": 3.7, "highest_NQR_line_MHz": 1.94}, "Ir1": {"Vzz_1e21_V_per_m2": 9.34, "asymmetry": 0.32, "Vzz_axis": "along b", "isotope": "191Ir", "quadrupole_coupling_size_MHz": 184, "highest_NQR_line_MHz": 93.7}, "Ir2": {"Vzz_1e21_V_per_m2": 12.5, "asymmetry": 0.16, "Vzz_axis": "at 45° to its shortest bond (to Si)", "isotope": "191Ir", "quadrupole_coupling_size_MHz": 247, "highest_NQR_line_MHz": 124}, "Si": {"Vzz_1e21_V_per_m2": 0.97, "asymmetry": 0.48}}}, "ground_state": {"method": "r²SCAN", "program": "dft", "energy_above_hull_meV_per_atom": 0, "magnetic_order": "antiferromagnetic"}, "notes_on_the_results": {"notes": ["By Löwdin's projections in the DFT code, Ir1's d orbitals hold 8.00 electrons, and dxy + dx²−y² − (dxz + dyz)/2 − dz² is 0.00, with z along the axis of Vzz; Ir2's d orbitals hold 7.99 electrons, and dxy + dx²−y² − (dxz + dyz)/2 − dz² is −0.03, with z along the axis of Vzz. These counts move charge from anions to cations, so they compare only between sites with like neighbours, and to about 0.03 electron. A positive imbalance makes Vzz more positive, but uneven p orbitals, which aren't counted, often outweigh it.", "The gradient at Ir1 and Ir2 is less sure than the known error says.", "At Cr1, Cr2, Cr3 and Si, a coarser mesh of k-points may change the gradient by up to a quarter, or by 0.04 × 10²¹ V/m² where it is small."]}, "run_times": {"this_property": ["r²SCAN single point with electric field gradients (24 atoms, 576 k-points, spin-polarised): 4.6 min on 16 vCPUs (Intel Xeon).", "r²SCAN single point with electric field gradients on a coarser k-mesh as a check (24 atoms, 270 k-points, spin-polarised): 2.1 min on 16 vCPUs (Intel Xeon).", "r²SCAN single point (24 atoms, 270 k-points, spin-polarised): 97 s on 16 vCPUs (AMD EPYC).", "Together these used 2.2 vCPU-hours."]}}